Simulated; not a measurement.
{"formula": "TlAgO(SeO4)", "space_group": "C2/c", "property": "electric field gradients and quadrupole couplings", "method": {"name": "r²SCAN", "program": "dft", "known_error": "In our tests on 74 crystals, 83 quadrupole couplings of various elements lay typically 10% from the measured ones, and within 25% four times in five, though small ones can be far off."}, "notes": ["The gradients are for atoms at rest. Vzz is the tensor's principal value of largest size. A coupling is the size of eQVzz/h, for the isotope's tabulated quadrupole moment Q (Stone, IAEA, INDC(NDS)-0833, 2021). A site's number counts its element's sites in the structure's order.", "Spin–orbit coupling is left out, which can move the gradients at and beside Tl. In our tests it moved some heavy elements' by next to nothing, and Bi's in Bi₂Se₃ by over half.", "We haven't compared a gradient at Tl with measurement, so the known error doesn't cover it.", "The remaining notes are on the crystal's structure and ground state.", "r²SCAN puts Cu's and Ag's filled d levels too high, so such a compound's gap is typically 0.8 to 1.5 eV too narrow, and can close."], "caution": "Some of these results are doubtful; see the notes after them.", "structure": {"cell": {"a": 7.431, "b": 9.561, "c": 7.214, "beta": 113}, "sites": [["Tl", "4a", 0, 0, 0], ["Ag", "4e", 0, 0.3334, 0.25], ["Se", "4e", 0, 0.6666, 0.25], ["O", "4e", 0, 0.0976, 0.25], ["O", "8f", 0.1114, 0.2338, 0.6401], ["O", "8f", 0.157, 0.4373, 0.9206]], "relaxed_in": "r²SCAN", "starting_structure": "a calculated one from the Alexandria database"}, "values": {"sites": {"Tl": {"Vzz_1e21_V_per_m2": -57.6, "asymmetry": 0.06}, "Ag": {"Vzz_1e21_V_per_m2": -8.43, "asymmetry": 0.57}, "Se": {"Vzz_1e21_V_per_m2": -0.73, "asymmetry": 0.85}, "O1": {"Vzz_1e21_V_per_m2": -16.0, "asymmetry": 0.67, "Vzz_axis": "at 90° to its shortest bond (to Tl)", "isotope": "17O", "quadrupole_coupling_size_MHz": 9.88, "highest_NQR_line_MHz": 2.76}, "O2": {"Vzz_1e21_V_per_m2": 17.4, "asymmetry": 0.11, "Vzz_axis": "towards a neighbouring Se", "isotope": "17O", "quadrupole_coupling_size_MHz": 10.8, "highest_NQR_line_MHz": 3.22}, "O3": {"Vzz_1e21_V_per_m2": 17.1, "asymmetry": 0.06, "Vzz_axis": "towards a neighbouring Se", "isotope": "17O", "quadrupole_coupling_size_MHz": 10.6, "highest_NQR_line_MHz": 3.17}}}, "ground_state": {"method": "r²SCAN", "program": "dft", "energy_above_hull_meV_per_atom": 9, "magnetic_order": "none"}, "notes_on_the_results": {"notes": ["By Löwdin's projections, O1's p orbital along the axis of Vzz holds 1.89 electrons, and the two across it 1.53 each on average; O2's p orbital along the axis of Vzz holds 1.36 electrons, and the two across it 1.80 each on average; O3's p orbital along the axis of Vzz holds 1.36 electrons, and the two across it 1.80 each on average. These counts move charge from anions to cations, so they compare only between sites with like neighbours, and to about 0.03 electron. In our tests such counts followed large changes of a gradient, but not always those of about 10%.", "Where the asymmetry is near 1, Vzz's sign and axis say little."]}, "run_times": {"this_property": ["r²SCAN single point with electric field gradients (16 atoms, 180 k-points): 8 s on 16 vCPUs (Intel Xeon).", "r²SCAN single point (16 atoms, 180 k-points): 9 s on 16 vCPUs (Intel Xeon).", "Together these used 4.5 vCPU-minutes."]}}